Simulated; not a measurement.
{"fragment": "CH3N(C)CHCH(O)N(CH3)CH3", "formula": "C6H11N2O", "face": "Co(0001)", "about": "Part of a network of reactions for the thermal atomic layer deposition of Co on itself. The slab was cut from the crystal at rev-vdW-DF2's lattice (a = 2.478, c = 4.003 Å), and is 6.0 Å thick, with its lowest 50% of atoms held. It's a magnet in rev-vdW-DF2, with up to 1.7 μB on an atom, and the learned potentials that proposed its structures take no spin. In rev-vdW-DF2's tests of this slab with Cl, CO and an adatom, a finer k-mesh than the energies' moved an energy of adsorption by up to 0.02 eV (1.2%), a wider cell (where the site was the same) by 0.01 eV (0.7%), and more held layers by 0.02 eV (0.9%), where the percentages are of those energies' mean size. r²SCAN+rVV10 makes the clean slab a stronger magnet than rev-vdW-DF2 does (1.80 μB an atom against 1.67), and can stand apart on it: counted from CH₄ and H₂, it puts a C atom 0.67 eV higher, against at most 0.13 on the pure metals without spin.", "method": "Plane-wave PAW DFT. rev-vdW-DF2 made the structures and vibrations, from starts that learned potentials proposed, and r²SCAN+rVV10, optB88-vdW and RPBE are single points on those structures. optB88-vdW is close kin to rev-vdW-DF2, so their agreement shows little, and RPBE has no dispersion, so it binds large fragments too weakly. A star marks what is adsorbed. Each fragment is alone in its cell on a clean face, where a film that grows is crowded and rough. Energies are electronic, with no zero-point energy unless they say so. The slab is Co64, with its lowest 32 atoms held, in a cell of 0.85 nm² by 22.5 Å, with a dipole correction. Its k-mesh is 2×2 shifted for structures and 3×3 shifted for energies, which are extrapolated from a Gaussian smearing of 0.2 eV. Each energy had a search for lower electronic states. rev-vdW-DF2's also tested for a magnet, and the other methods have spin only where it found one. Free molecules and solids were relaxed in rev-vdW-DF2 too, in cells and meshes of their own, and each method has one cutoff for them and the slab. Atoms count as bonded within 1.22 times the sum of their covalent radii plus 0.1 Å, and hollows of different stacking aren't told apart. Wavenumbers are with the slab held still, so by the reduced mass the stretch of a bond to one of its atoms is too low, by up to about half where that atom is much the lighter.", "search": "The learned potential PET-MAD relaxed 112 starts, which were made by docking it at random sites. It then tried 96 changes to the lowest. Another learned potential relaxed 144 more starts. DFT relaxed 4 of the proposed structures.", "known_errors": ["Against 9 binding energies of H, O and small molecules on Ru, Rh and Ir, derived from measurements, the mean absolute error was 0.33 eV (29% of the mean size) in rev-vdW-DF2, 0.49 (43%) in r²SCAN+rVV10, 0.33 (29%) in optB88-vdW and 0.29 (25%) in RPBE. In rev-vdW-DF2, all of them were too strong. RPBE's error is mostly that of NH₃ and two alkanes, which it binds too weakly or not at all. In rev-vdW-DF2, 7 differences between them of over 0.2 eV (0.61 on average) were 25% off, and 100% had the right sign. So rev-vdW-DF2 missed our pass mark (0.2 eV and 25%, with differences under 50% off and 85% right in sign). Trends between faces are barely tested. No measured case had a halogen, a precursor or a large ligand, or was on Mo or a compound.", "A random 75 early fragments were searched again, about three times as hard and from another seed. In rev-vdW-DF2 that found a state over 0.1 eV lower (3% of a mean formation energy) in 6 of them, by at most 0.8 eV. The larger ones among them had had about 50 to 65 starts on PET-MAD, where later ones have 112."], "first_starts_that_became_something_else_on_PET-MAD": {"CH3N(C)CHC(O)N(CH3)CH3* + H*": 21, "CH3N(C)CHCHN(CH3)CH3* + O*": 8, "cyclo[CH(N(C)(CH3))CH(N(CH3)2)O]*": 4, "cyclo[CH(N(CH3)2)CHN(CH3)CO]*": 2, "others": 7}, "formation_energy_eV": {"reaction": "6 CH4(g) + 2 NH3(g) + H2O(g) → CH3N(C)CHCH(O)N(CH3)CH3* + 10.5 H2(g)", "rev-vdW-DF2": 6.31, "r²SCAN+rVV10": 7.43, "optB88-vdW": 6.22, "RPBE": 10.16, "range": "3.94 eV, 52% of their mean size (1.21 eV without RPBE)", "signs": "agree"}, "in_rev-vdW-DF2": {"bonded": "C to 3 Co; N to 1 Co (×2); C to 1 Co; O to 1 Co", "bonds_to_the_slab_Å": {"C1–Co(s)": [1.83, 1.87, 1.92], "N2–Co(s)": [2.14], "C7–Co(s)": [2.01], "O11–Co(s)": [1.89], "N12–Co(s)": [2.16]}, "own_bonds_Å": {"C1–N2": 1.38, "N2–C3": 1.47, "N2–C7": 1.49, "C7–C9": 1.54, "C9–O11": 1.37, "C9–N12": 1.52, "N12–C13": 1.48, "N12–C17": 1.48}, "bader_charge_e": -1.12, "bader_charges_e": {"C1": -0.09, "N2": -1.04, "C3": 0.3, "C7": 0.1, "C9": 0.83, "O11": -1.06, "N12": -0.91, "C13": 0.28, "C17": 0.28}, "work_function_eV": {"clean": 5.21, "with_it": 3.79}, "d_band_centre_of_the_bonded_atoms_when_clean_eV": -1.39, "moment_of_the_cell_μB": {"clean": 106.89, "with_it": 104.38}, "largest_move_of_a_slab_atom_Å": 0.15, "wavenumbers_cm-1": "84 101 122 171 179 203 209 246 278 293 301 320 352 386 397 440 449 476 504 552 622 683 798 850 892 898 968 994 1026 1064 1084 1095 1127 1136 1154 1197 1247 1266 1287 1303 1367 1382 1393 1411 1422 1423 1432 1445 1448 2728 2873 2880 2919 2922 2964 2979 3006 3008 3019 3043", "poses_and_their_eV_above_it_on_the_structures_mesh": [["C to 3 Co; N to 1 Co (×2); C to 1 Co; O to 1 Co", 0.0], ["C to 3 Co; N to 1 Co (×2); C to 1 Co; O to 2 Co", 0.1], ["C to 3 Co; N to 1 Co (×2); C to 1 Co; O to 1 Co", 0.13], ["C to 3 Co; N to 1 Co (×2); C to 1 Co; O to 2 Co", 0.26]], "structure_Å": "C1 0.00 0.00 1.17; N2 -1.06 -0.22 2.02; C3 -0.93 -1.13 3.17; H4 -0.07 -1.79 2.98; H5 -0.74 -0.54 4.09; H6 -1.84 -1.72 3.28; C7 -2.12 0.83 1.99; H8 -1.77 1.69 2.59; C9 -3.45 0.24 2.52; H10 -3.40 0.12 3.64; O11 -3.73 -0.97 1.95; N12 -4.60 1.21 2.28; C13 -5.81 0.64 2.92; H14 -5.99 -0.37 2.53; H15 -6.67 1.28 2.70; H16 -5.66 0.57 4.02; C17 -4.33 2.52 2.93; H18 -3.48 3.02 2.44; H19 -4.12 2.38 4.00; H20 -5.22 3.16 2.82; Co(s) -1.23 -0.88 -0.01; Co(s) 0.08 1.40 -0.01; Co(s) 1.29 -0.83 0.11; Co(s) -2.37 1.34 0.06; Co(s) -3.71 -0.90 0.07; Co(s) -4.87 1.34 0.14"}, "run_times": ["a search for a fragment's poses with the learned potential PET-MAD (84 atoms): 1,089 s on 16 vCPUs (Intel Xeon).", "relaxations with a learned potential, and not DFT (84 atoms): 21 s on one shared H100.", "rev-vdW-DF2 relaxation of a slab, 5 runs (64 to 84 atoms): 82 to 354 s each on 16 vCPUs (AMD EPYC, Intel Xeon).", "rev-vdW-DF2 single point on a slab, with a search for lower electronic states, 3 runs (64 to 84 atoms): 138 to 300 s each on 16 vCPUs (AMD EPYC, Intel Xeon).", "r²SCAN+rVV10 single point on a slab, with a search for lower electronic states, 2 runs (64 to 84 atoms): 241 to 410 s each on 16 vCPUs (AMD EPYC).", "optB88-vdW single point on a slab, with a search for lower electronic states, 2 runs (64 to 84 atoms): 169 to 277 s each on 16 vCPUs (AMD EPYC, Intel Xeon).", "RPBE single point on a slab, with a search for lower electronic states, 2 runs (64 to 84 atoms): 124 to 265 s each on 16 vCPUs (AMD EPYC, Intel Xeon).", "rev-vdW-DF2 force constants of an adsorbate by finite differences in the DFT code, 4 runs (84 atoms): 644 to 1,233 s each on 16 vCPUs (AMD EPYC, Intel Xeon)."]}